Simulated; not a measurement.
{"formula": "PuS", "space_group": "R-3m", "property": "surface energy and work function", "of": {"face": "(0 0 0 1)", "terminations": ["Pu, with S at 1.70 Å beneath it as cut", "S, with Pu at 1.70 Å beneath it as cut"]}, "method": {"name": "r²SCAN on a slab", "program": "our DFT code", "known_error": "In our r²SCAN tests on four faces of Fe and Ni, work functions were 0.25 to 1.0 eV too low, and Fe's mean surface energy matched measurement; other magnets' are untested."}, "notes": ["The slab was started in the crystal's magnetic order, and no other was tried at the face.", "Its f electrons can settle in other orbitals than the crystal's, which isn't checked directly. In our tests that moved a metal's surface energy by about 0.1 J/m², and made an oxide's far too high.", "The surface stress is rough: in our test on one face of a metal, it went from 0.8 to 1.9 N/m with the mesh and the thickness.", "The moments are sizes, for each element's outermost atoms, however deep those lie. Each is within a sphere whose radius is about 0.4 of its atom's shortest bond, so a change in that bond at the face changes the value by that alone.", "The cut breaks 23.0 Pu–S (2.81 Å) bonds per nm², for the two new faces together.", "The slab's two sides differ, so its energy and stress are their means, and any pair of numbers is in the order of the terminations.", "The slab is bare and stoichiometric. A learned potential (PET-OMat) chose its cut and starting positions, from which r²SCAN relaxed it, with its middle held. A reconstruction may have been missed, and no other thickness was tried.", "The values leave out spin–orbit coupling.", "The remaining notes are on the crystal's structure and ground state.", "A partly filled 5f shell has several states in r²SCAN, and a calculation can end in one that is up to 0.1 eV per atom above the lowest, with another gap and another ranking of the magnetic orders. In our tests, r²SCAN's volumes for metals with moments on plutonium ran from 6% too small to 10% too large. An order of the 5f electrons can distort a crystal far more here than it really does: in our tests it strained a cubic one by 3.5%.", "The ground state's moments on plutonium are the spins alone, without the orbital moments that spin–orbit coupling brings. The real moments on plutonium, and their order, may be quite different, and in many such metals they vanish.", "DFT can miss strong correlation in the 5f bands of plutonium, so the real states at the Fermi level may be quite different.", "r²SCAN can give a metal moments that are too large, or that the real one lacks, and can choose the wrong order."], "structure": {"cell": {"a": 3.88, "c": 10.205}, "sites": [["Pu", "3a", 0, 0, 0], ["S", "3b", 0, 0, 0.5]], "relaxed_in": "r²SCAN", "starting_structure": "a measured one from the Crystallography Open Database", "slab": {"atoms": 8, "thickness_A": 13.6, "surface_cell": {"a": 3.88, "b": 3.88, "gamma": 120.0}}}, "values": {"mean_surface_energy_J_per_m2": 1.63, "work_function_eV": [3.25, 5.61], "mean_tensile_surface_stress_averaged_over_directions_N_per_m": -0.4, "outer_atoms_move_out_from_slab_middle_A": [{"Pu": 0.01}, {"S": -0.13}], "moment_within_spheres_of_topmost_atoms_μB": [{"Pu": 5.24}, {"Pu": 4.57}], "their_moment_within_spheres_in_the_crystal_μB": [{"Pu": 4.88}, {"Pu": 4.88}]}, "ground_state": {"method": "r²SCAN", "program": "our DFT code", "energy_above_hull_meV_per_atom": 0, "magnetic_order": "antiferromagnetic"}, "repeats": [{"of": "a slab", "report": ["VASP repeated this slab, with its atoms where our DFT code left them. Its figures, with our DFT code's in brackets, are: surface energy 1.64 J/m² (1.63 J/m²); surface stress -0.4 N/m (-0.4 N/m); work function 3.29 and 5.55 eV (3.25 and 5.61 eV).", "Its runs were for 2 slabs together."]}], "notes_on_the_results": {"notes": ["Another cut of this face gives 1.55 J/m².", "Another cut of this face gives 1.6 J/m².", "The remaining notes are on the crystal's structure and ground state.", "The crystal's relaxation began in space group Fm-3m with 2 atoms in the primitive cell, and didn't keep that symmetry.", "Spin–orbit coupling takes the ground state's density of states at the Fermi level from 0.45 to 0.00 per eV per atom."]}, "run_times": {"this_property": ["The learned potential PET-OMat, first guess at the structure, which DFT may not use (4 atoms): 8 s on 4 vCPUs (AMD EPYC).", "The learned potential PET-OMat, screening and relaxations of candidate slabs, 3 runs (at most 96 atoms): from 17 s (1 face) to 72 s (12 faces) on 16 vCPUs, summing to 2.0 min.", "Our DFT code, r²SCAN relaxation in a fixed cell, 6 runs (spin-polarised, cell with vacuum): from 69 s (8 atoms, 100 k-points, 4 steps) to 27 min (32 atoms, 30 k-points, 5 steps) on 16 vCPUs (AMD EPYC), summing to 72 min.", "Our DFT code, r²SCAN relaxation in a fixed cell (16 atoms, 60 k-points, spin-polarised, cell with vacuum, 5 steps): 19 min on 32 vCPUs (AMD EPYC).", "Our DFT code, r²SCAN single point, 10 runs (spin-polarised): from 80 s (4 atoms, 2,352 k-points) to 32 min (16 atoms, 126 k-points, cell with vacuum) on 16 vCPUs (AMD EPYC), summing to 90 min.", "Our DFT code, r²SCAN single point, 2 runs (spin-polarised): 2.0 min (4 atoms, 1,960 k-points) and 4.1 min (8 atoms, 196 k-points, cell with vacuum) on 4 vCPUs (AMD EPYC).", "Our DFT code, r²SCAN relaxation in a fixed cell, with its SCF unconverged (16 atoms, 60 k-points, spin-polarised, cell with vacuum, 1 step): 13 min on 16 vCPUs (AMD EPYC).", "Our DFT code, r²SCAN single point with band energies (32 atoms, 56 k-points, bands at 20 k-points, spin-polarised, cell with vacuum): 18 min on 16 vCPUs (AMD EPYC).", "Together these used 63 vCPU-hours.", "These runs were for 7 cuts of its faces together."]}}